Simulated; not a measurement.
{"formula": "Y12Cu6Bi", "space_group": "Im-3", "property": "Bader charges", "method": {"name": "r²SCAN, with Bader's analysis of the density", "program": "our DFT code", "known_error": "In our tests on over 100 crystals, our DFT code's and VASP's mean charges of an element differed by 0.01 e in the median, and by about 0.3 e at most, in perchlorates, where our DFT code's match a calculation with all the electrons."}, "notes": ["A Bader charge is not an oxidation state: in a salt it's usually smaller, and in an alloy it also counts how the atoms share the space.", "Our own script averages the atoms' charges, and gives any maximum of the density on a bond between two like atoms of a non-metal or metalloid to those atoms.", "Electrons between the atoms, as in an electride, count as an atom's unless the density has a maximum there.", "The values leave out spin–orbit coupling."], "caution": "The crystal's structure or ground state is in some doubt; see the notes after the results.", "values": {"mean_charges_e": {"Y": 1.22, "Cu": -1.94, "Bi": -2.11}, "mean_basin_volumes_Å3": {"Y": 21.6, "Cu": 28.4, "Bi": 50.1}, "electrons_outside_the_atoms_per_formula_unit": 0.91}, "structure": {"cell": {"a": 9.935}, "sites": [["Y", "24g", 0, 0.1893, 0.305], ["Cu", "12e", 0.1212, 0, 0.5], ["Bi", "2a", 0, 0, 0]], "relaxed_in": "r²SCAN", "starting_structure": "a calculated one from the Alexandria database"}, "ground_state": {"method": "r²SCAN", "program": "our DFT code", "energy_above_hull_meV_per_atom": 23, "magnetic_order": "ferromagnetic", "kind_of_order_is_decided_in_this_method": false}, "notes_on_the_results": {"notes": ["The density has maxima away from the nuclei, whose 0.91 electrons per formula unit belong to no atom.", "The basins leave out 2% of the cell, where the density is under 0.001 electrons per bohr³ or belongs to no atom.", "The remaining notes are on the crystal's structure and ground state.", "DFT often gives a metal weak moments that the real one lacks, so this one's may not be real."]}, "run_times": {"this_property": ["Our DFT code, r²SCAN single point with Bader charges (19 atoms, 6×6×6 k-mesh, spin-polarised): 47 s on 16 vCPUs (AMD EPYC)."]}}